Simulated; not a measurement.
{"material": "amorphous Ge₂₂S₇₈", "family": "infrared chalcogenide glasses", "design": {"base": "S", "second": "Ge", "second_percent": 22, "third": null, "third_percent": 0, "fourth": null, "fourth_percent": 0}, "nominal_atomic_percent": {"Ge": 22.0, "S": 78.0}, "method": "One cell of this glass, which learned potentials quenched from the melt and DFT then relaxed. One cell's values scatter about the glass's. The melts were cooled under a load, which was chosen to bring six trial glasses near their measured densities. So fast a quench leaves more disorder than a real glass has, and the composition may really crystallise or unmix. VASP then calculated the cells in r²SCAN+rVV10 at one k-point, without spin. A cell counts as relaxed if no force is over 0.15 eV/Å. A learned potential proposes how the ions follow a strain or a field, and directions in which it slides are pinned. That can leave one cell's modulus a fifth too high. The moduli are Voigt's averages, an upper bound. Neighbours are counted within 0.4 Å of the sum of their covalent radii but not across four-membered rings, and their means are over the atoms. The mean bond length averages each kind of bond's median. The formation energy is from the elements' crystals and molecules, whose runs had their own cutoff and k-meshes, with no correction. The electrons' responses are plain r²SCAN's. The spectrum is of independent electrons on a finer mesh, with the empty bands raised by HSE06's shift. Tauc's line is fitted where α is 100,000 to 400,000 per cm. The index is at 1550 nm, from that spectrum alone. The index leaves out the defects' absorption, below the Tauc gap or under 0.25 eV in r²SCAN. A nearly gapless cell's index can be a fifth from the others'.", "check_against_measurements": {"summary": "Against measurements on chalcogenide films and glasses, this method's mean error, and its root-mean-square error in a change, were: density 3% low and 4% (32 cases, and 1 with no value); Young's modulus 14% low and 20% (32 cases); index 7% high and 11% (18 cases); dielectric constant κ 4% high and 24% (8 cases, and 2 with no value); Tauc gap 22% low and 29% (27 cases). Over amorphous materials of all sorts, they were 1% high and 2% for 50 bond lengths, and 1% high and 13% for 53 coordination numbers. Between like materials the Tauc gap did no better than predicting no change. There were too few cases to judge dielectric constant κ. No formation energy or thermal conductivity was compared.", "properties": {"density": {"bar": "met", "least_change_taken_as_resolved": "10%"}, "Young's modulus": {"bar": "missed, with an error in a change of 20%, against a bar of 13% and 44% for predicting no change", "least_change_taken_as_resolved": "22%"}, "refractive index": {"bar": "missed, with an error in a change of 11%, against a bar of 3.5% and 22% for predicting no change", "least_change_taken_as_resolved": "13%"}, "mean bond length": {"bar": "missed, with an error in a change of 2.7% among films, against a bar of 2% and 22% for predicting no change", "least_change_taken_as_resolved": "4%"}, "mean coordination number": {"bar": "missed, with an error in a change of 13% (15% among films), against a bar of 10% and 69% for predicting no change", "least_change_taken_as_resolved": "17%"}}, "failed": {"Tauc gap, between like materials": "an error in a change of 29%, against a bar of 9% and 24% for predicting no change"}}, "atoms_in_the_cell": {"Ge": 22, "S": 78}, "density_g_per_cm3": 2.347, "youngs_modulus_gpa": 9.654, "mean_coordination": 2.44, "mean_bond_length_angstrom": 2.187, "formation_energy_ev_per_atom": -0.158, "static_dielectric_constant": 5.356, "refractive_index": 2.007, "tauc_gap_ev": 2.392, "bulk_modulus_gpa": 7.483, "shear_modulus_gpa": 3.756, "electronic_dielectric_constant": 4.111, "hse06_gap_between_levels_at_gamma_ev": 2.852, "failures": [], "structure_from_the_learned_potential": {"cubic_cell_side_angstrom": 14.163, "positions_angstrom": {"Ge": [[1.155, 5.102, 9.376], [11.673, 1.051, 2.475], [8.946, 2.372, 3.775], [0.515, 1.953, 10.501], [9.386, 3.851, 6.237], [10.829, 12.028, 2.138], [4.528, 0.281, 13.342], [7.177, 6.997, 0.049], [7.37, 13.764, 7.949], [10.044, 5.636, 8.385], [7.675, 13.919, 1.552], [4.812, 5.228, 1.96], [10.287, 11.663, 8.443], [12.864, 6.447, 10.201], [10.474, 8.013, 0.853], [5.794, 8.93, 11.845], [1.247, 2.977, 1.214], [13.022, 8.348, 12.982], [12.725, 13.876, 9.102], [3.247, 6.672, 7.245], [13.228, 11.683, 6.443], [3.947, 5.435, 4.769]], "S": [[7.348, 8.676, 5.711], [3.538, 1.459, 5.991], [10.365, 2.81, 2.128], [11.612, 12.251, 10.136], [7.683, 10.173, 12.221], [5.828, 1.968, 14.153], [1.815, 5.078, 0.688], [1.64, 9.946, 10.529], [7.375, 0.842, 3.462], [1.011, 9.135, 7.331], [4.004, 6.947, 3.135], [4.867, 1.826, 7.523], [2.532, 13.868, 6.342], [13.525, 11.641, 4.196], [11.755, 1.733, 9.246], [4.176, 9.74, 13.156], [6.762, 1.446, 6.809], [8.401, 4.147, 8.204], [0.261, 5.385, 11.397], [10.854, 13.572, 3.739], [8.451, 10.57, 9.102], [1.4, 2.977, 8.744], [9.021, 7.621, 6.018], [12.754, 6.26, 13.841], [14.044, 3.361, 2.931], [3.512, 12.411, 5.245], [5.248, 6.064, 6.472], [11.482, 10.399, 7.003], [3.058, 6.24, 9.408], [1.106, 10.632, 3.851], [11.822, 0.257, 0.394], [1.77, 2.44, 12.263], [11.222, 5.047, 6.581], [5.614, 13.067, 10.619], [4.521, 8.681, 0.718], [3.736, 4.859, 0.046], [1.058, 10.642, 12.381], [7.338, 14.092, 10.18], [10.048, 1.832, 5.639], [9.413, 7.739, 8.084], [0.913, 8.999, 13.604], [8.219, 10.631, 5.481], [4.497, 3.667, 3.551], [5.692, 12.873, 1.581], [8.96, 9.496, 10.795], [9.477, 13.408, 7.294], [4.129, 0.24, 11.12], [11.032, 10.045, 3.223], [0.56, 13.932, 10.086], [12.75, 8.582, 10.778], [2.671, 0.022, 0.427], [4.923, 9.173, 9.791], [2.498, 12.105, 3.487], [13.576, 1.471, 3.572], [9.416, 8.946, 2.563], [6.114, 6.768, 12.259], [5.962, 12.078, 7.432], [6.576, 11.777, 5.471], [12.192, 6.782, 1.591], [2.015, 5.357, 5.891], [5.697, 12.59, 13.705], [6.513, 8.88, 1.14], [6.941, 5.193, 1.337], [0.221, 2.036, 13.624], [10.878, 5.462, 10.426], [0.934, 11.161, 7.573], [8.102, 4.316, 4.48], [2.966, 8.818, 6.618], [3.53, 10.674, 10.098], [12.582, 12.566, 0.818], [8.946, 12.142, 0.99], [11.409, 9.629, 13.814], [9.296, 6.783, 13.606], [12.909, 13.824, 6.888], [2.869, 1.498, 1.816], [12.537, 2.351, 11.041], [7.685, 1.15, 13.934], [13.758, 6.173, 8.183]]}}, "structure_relaxed_by_dft": {"cubic_cell_side_angstrom": 14.261, "positions_angstrom": {"Ge": [[1.133, 5.145, 9.437], [11.766, 1.083, 2.544], [9.012, 2.368, 3.851], [0.516, 1.979, 10.563], [9.439, 3.861, 6.327], [10.895, 12.165, 2.178], [4.573, 0.218, 13.503], [7.245, 7.089, 0.035], [7.397, 13.815, 8.056], [10.061, 5.647, 8.507], [7.714, 13.995, 1.582], [4.863, 5.289, 1.965], [10.356, 11.766, 8.49], [12.93, 6.467, 10.283], [10.54, 8.128, 0.833], [5.866, 8.9, 11.82], [1.259, 2.999, 1.192], [13.127, 8.429, 13.054], [12.805, 13.996, 9.142], [3.219, 6.758, 7.267], [13.301, 11.769, 6.5], [3.978, 5.514, 4.778]], "S": [[7.455, 8.737, 5.768], [3.589, 1.504, 6.139], [10.413, 2.82, 2.185], [11.704, 12.351, 10.176], [7.679, 10.231, 12.234], [5.861, 1.939, 0.018], [1.85, 5.105, 0.642], [1.746, 9.802, 10.474], [7.461, 0.811, 3.516], [0.937, 9.188, 7.326], [4.005, 7.003, 3.111], [4.962, 1.861, 7.616], [2.625, 13.99, 6.511], [13.609, 11.737, 4.254], [11.88, 1.779, 9.277], [4.22, 9.718, 13.087], [6.841, 1.419, 6.894], [8.442, 4.118, 8.303], [0.248, 5.401, 11.472], [10.904, 13.705, 3.803], [8.555, 10.623, 9.154], [1.399, 3.02, 8.802], [9.092, 7.678, 6.155], [12.811, 6.344, 13.911], [14.114, 3.411, 2.889], [3.541, 12.56, 5.347], [5.244, 6.227, 6.488], [11.534, 10.502, 7.027], [3.016, 6.336, 9.435], [1.151, 10.829, 3.91], [11.954, 0.3, 0.456], [1.797, 2.458, 12.324], [11.25, 5.096, 6.696], [5.643, 13.077, 10.755], [4.571, 8.713, 0.589], [3.785, 4.844, 0.059], [1.144, 10.625, 12.256], [7.359, 14.109, 10.291], [10.158, 1.861, 5.7], [9.405, 7.748, 8.259], [0.948, 9.089, 13.607], [8.265, 10.718, 5.559], [4.591, 3.74, 3.589], [5.737, 12.934, 1.709], [9.052, 9.583, 10.882], [9.511, 13.511, 7.362], [4.175, 0.164, 11.261], [11.073, 10.158, 3.234], [0.561, 14.05, 10.106], [12.814, 8.617, 10.838], [2.693, 0.036, 0.482], [5.067, 9.094, 9.729], [2.494, 12.343, 3.599], [13.679, 1.545, 3.614], [9.459, 9.091, 2.532], [6.195, 6.762, 12.341], [5.98, 12.149, 7.527], [6.617, 11.851, 5.564], [12.237, 6.855, 1.558], [2.043, 5.393, 5.908], [5.656, 12.568, 13.949], [6.546, 8.981, 1.071], [7.013, 5.309, 1.371], [0.25, 2.054, 13.683], [10.955, 5.453, 10.529], [0.874, 11.218, 7.663], [8.129, 4.298, 4.572], [2.875, 8.877, 6.578], [3.615, 10.549, 9.986], [12.686, 12.7, 0.892], [9.072, 12.299, 0.933], [11.533, 9.74, 13.898], [9.363, 6.92, 13.651], [12.97, 13.923, 6.923], [2.899, 1.566, 1.815], [12.633, 2.367, 11.093], [7.704, 1.089, 14.037], [13.811, 6.195, 8.247]]}}, "run_times": ["melt and quench on a learned NEP in LAMMPS, and an anneal on PET-MAD-S 1.6, 6 runs (100 atoms): 896 to 1,545 s each on 4 vCPUs (AMD EPYC).", "r²SCAN+rVV10 relaxation in VASP, 6 runs (100 atoms): 343 to 1,668 s each on 16 vCPUs (AMD EPYC, Intel Xeon).", "r²SCAN response to a field in VASP, 4 runs (100 atoms): 1,206 to 2,224 s each on 16 vCPUs (AMD EPYC, Intel Xeon).", "r²SCAN+rVV10 force constants in VASP, 4 runs (100 atoms): 509 to 983 s each on 16 vCPUs (AMD EPYC).", "r²SCAN+rVV10 elastic constants in VASP, 5 runs (100 atoms): 798 to 992 s each on 16 vCPUs (AMD EPYC).", "HSE06 levels in VASP, 4 runs (100 atoms): 130 to 218 s each on 16 vCPUs (AMD EPYC, Intel Xeon).", "r²SCAN optical spectrum in VASP, 4 runs (100 atoms): 420 to 630 s each on 16 vCPUs (AMD EPYC, Intel Xeon).", "r²SCAN+rVV10 elastic constants in VASP, with no result: 1,996 s on 16 vCPUs (AMD EPYC)."]}